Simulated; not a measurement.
{"formula": "Sc2CuZn2", "space_group": "C2/m", "property": "relaxed structure and formation energy", "method": {"name": "r²SCAN", "program": "dft", "known_error": "On alloys and other crystals with few anions or none in our tests, it missed measured formation enthalpies by 0.05 eV per atom and volumes by 1.5% on average. Its competing phases and elements may have used any of our builds. Put on one zero, their energies agreed within 0.13 meV per atom in nine of ten, but about one magnetic run in fifty ended in another state."}, "notes": ["A learned potential took the relaxation's first steps, and DFT finished it. No distortion of lower symmetry was looked for, except any that an order of spins or orbitals brings, so the crystal may be unstable against one.", "The hull is built from a list of measured and predicted phases of these elements, in the same method. Most of those were relaxed by a learned potential and then loosely by DFT, which in a few left the potential's cell as it was.", "In our tests the cohesive energies of 22 transition metals missed by 0.4 eV per atom on average, and a compound carries its elements' errors in proportion.", "The states at the Fermi level are averaged over about 0.1 eV.", "A label such as Sc1 counts that element's sites, in the structure's order.", "The formation energy is relative to hcp Sc (ferromagnetic in r²SCAN, unlike the real metal; the moments lower that metal by about 40 meV per Sc atom), fcc Cu and hcp Zn.", "Our list of phases has no other structure of this formula, so none was compared."], "values": {"formation_energy_eV_per_atom": -0.289, "energy_above_hull_meV_per_atom": 76, "cohesive_energy_eV_per_atom": 3.27, "band_gap_eV": 0.0, "states_at_fermi_level_per_eV_per_atom": 0.71, "unenhanced_sommerfeld_coefficient_mJ_per_K2_per_mol_of_atoms": 1.66, "density_g_per_cm3": 5.39, "volume_Å3_per_atom": 17.51, "magnetic_order": "none", "dimensions_of_bonding": 3, "is_polar": false, "nearest_neighbours_Å": {"Cu–Zn": 2.46, "Sc–Cu": 2.74}, "neighbours": {"Sc1": "3 Cu (2 at 2.80 and 1 at 2.89 Å), 6 Zn (2 at 2.87, 2 at 2.94 and 2 at 2.97 Å) and 6 Sc at 3.45 to 3.66 Å [1 more Zn at 3.35 Å]", "Sc2": "2 Cu at 2.74 Å, 5 Zn (1 at 2.79, 2 at 2.87 and 2 at 2.88 Å) and 6 Sc (4 at 3.45 and 2 at 3.47 Å)", "Cu": "4 Zn (2 at 2.46, 1 at 2.51 and 1 at 2.58 Å) and 5 Sc (2 at 2.74, 2 at 2.80 and 1 at 2.89 Å)", "Zn1": "3 Cu (2 at 2.46 and 1 at 2.58 Å), 3 Zn (2 at 2.79 and 1 at 3.14 Å) and 4 Sc (2 at 2.94 and 2 at 2.97 Å)", "Zn2": "1 Cu at 2.51 Å, 1 Zn at 2.58 Å and 7 Sc (1 at 2.79, 4 at 2.87 and 2 at 2.88 Å)"}, "shortest_distances_of_other_pairs_Å": {"Cu–Cu": 3.47}, "lowest_mixture_of_other_formulas": [{"formula": "ScCuZn", "space_group": "P-62m", "share_of_atoms": 0.6, "formation_energy_eV_per_atom": -0.338, "structure_is_from": "OQMD"}, {"formula": "ScZn", "space_group": "Pm-3m", "share_of_atoms": 0.4, "formation_energy_eV_per_atom": -0.407, "structure_is_from": "the Materials Project"}], "energy_above_that_mixture_meV_per_atom": 76}, "structure": {"cell": {"a": 10.148, "b": 3.469, "c": 10.68, "beta": 111.29}, "sites": [["Sc", "4i", 0.0185, 0, 0.1749], ["Sc", "4i", 0.1939, 0, 0.6114], ["Cu", "4i", 0.309, 0, 0.1915], ["Zn", "4i", 0.335, 0, 0.96], ["Zn", "4i", 0.4669, 0, 0.6059]], "relaxed_in": "r²SCAN", "before_relaxation": {"source": "a calculated one from the Alexandria database", "space_group": "C2/m", "cell": {"a": 10.217, "b": 3.47, "c": 10.851, "beta": 111.1}, "sites": [["Sc", "4i", 0.0204, 0, 0.1767], ["Sc", "4i", 0.1955, 0, 0.6112], ["Cu", "4i", 0.3088, 0, 0.1926], ["Zn", "4i", 0.3389, 0, 0.962], ["Zn", "4i", 0.4663, 0, 0.6052]]}}, "notes_on_the_results": {"notes": ["No lower state came from starting with parallel or opposed spins."]}, "run_times": {"relaxation_and_ground_state": ["The learned potential PET-MAD, first guess at the structure, which DFT may not use (10 atoms): 12 s on 4 vCPUs (AMD EPYC).", "r²SCAN single point, 3 runs (10 atoms): from 13 s (180 k-points, light settings) to 49 s (64 k-points, spin-polarised) on 4 vCPUs, summing to 75 s.", "r²SCAN single point, 9 runs: from 10 s (10 atoms, 180 k-points, spin-polarised, light settings) to 43 s (20 atoms, 100 k-points, spin-polarised, light settings) on 16 vCPUs, summing to 2.6 min.", "r²SCAN relaxation (10 atoms, 240 k-points, 6 steps): 19 s on 16 vCPUs (AMD EPYC).", "r²SCAN single point with band energies (10 atoms, 288 k-points, bands at 346 k-points): 43 s on 16 vCPUs (Intel Xeon).", "Together these used 64 vCPU-minutes."]}}